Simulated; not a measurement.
{"formula": "K3CeBi2Se6", "space_group": "C2/m", "property": "Bader charges", "method": {"name": "r²SCAN+rVV10, with Bader's analysis of the density", "program": "our DFT code", "known_error": "In our tests on over 100 crystals, our DFT code's and VASP's mean charges of an element differed by 0.01 e in the median, and by about 0.3 e at most, in perchlorates, where our DFT code's match a calculation with all the electrons."}, "notes": ["A Bader charge is not an oxidation state: in a salt it's usually smaller, and in an alloy it also counts how the atoms share the space.", "Our own script averages the atoms' charges, and gives any maximum of the density on a bond between two like atoms of a non-metal or metalloid to those atoms.", "The values leave out spin–orbit coupling.", "The remaining notes are on the crystal's structure and ground state.", "r²SCAN leaves the 4f electron of trivalent Ce at the Fermi level, which can make an insulator a metal. A partly filled 4f shell has several states in r²SCAN, and a calculation can end in one that is up to 0.1 eV per atom above the lowest.", "The ground state's two gaps alone don't show whether spin–orbit coupling has inverted the bands.", "With spin–orbit coupling a gap in r²SCAN+rVV10 is usually too narrow, unless the bands are inverted, so it needn't be nearer the real one than the gap without.", "r²SCAN+rVV10 can choose the wrong magnetic order, or give one to a crystal that really has none."], "caution": "Some of these results are doubtful; see the notes after them.", "values": {"mean_charges_e": null}, "structure": {"cell": {"a": 7.444, "b": 12.894, "c": 7.985, "beta": 108.11}, "sites": [["K", "2a", 0, 0, 0], ["K", "4g", 0, 0.3328, 0], ["Ce", "2d", 0, 0.5, 0.5], ["Bi", "4h", 0, 0.1666, 0.5], ["Se", "4i", 0.2355, 0, 0.7156], ["Se", "8j", 0.2399, 0.3318, 0.7152]], "relaxed_in": "r²SCAN+rVV10", "starting_structure": "a calculated one from the Alexandria database"}, "ground_state": {"method": "r²SCAN+rVV10", "program": "our DFT code", "energy_above_hull_meV_per_atom": 0, "magnetic_order": "ferromagnetic", "kind_of_order_is_decided_in_this_method": false}, "notes_on_the_results": {"notes": ["A run for this analysis departs from the ground state's: a moment differs by 2.02 μB. So one of the two isn't converged, or they are in different states. For that reason its figures, which follow, don't count as the crystal's values.", "Bader charges, in e, as each element's mean: K +0.80, Ce +1.82, Bi +1.20 and Se −1.10.", "The atoms' regions have mean volumes, in Å³, of: K 21.5, Ce 21.5, Bi 24.0 and Se 38.4.", "The remaining notes are on the crystal's structure and ground state.", "The magnetic order is undecided, since the states that were compared may fill their orbitals differently.", "Beside the open 4f shell of trivalent Ce, the gap in r²SCAN+rVV10 usually opens at the 4f levels, and one of this size was typically a third of HSE06's in our tests."]}, "run_times": {"this_property": ["Our DFT code, r²SCAN+rVV10 single point with Bader charges (12 atoms, 5×5×5 k-mesh, spin-polarised): 4.3 min on 16 vCPUs (AMD EPYC)."]}}